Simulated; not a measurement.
{"formula": "La3MgIn12", "space_group": "P4/mmm", "property": "electric field gradients and quadrupole couplings", "method": {"name": "r²SCAN", "program": "dft", "known_error": "In our tests on 74 crystals, 83 quadrupole couplings of various elements lay typically 10% from the measured ones, and within 25% four times in five, though small ones can be far off."}, "notes": ["Spin–orbit coupling is left out, which can move the gradients at and beside In. In our tests it moved some heavy elements' by next to nothing, and Bi's in Bi₂Se₃ by over half."], "caution": "Some of these results are doubtful; see the notes after them.", "structure": {"cell": {"a": 4.734, "c": 18.842}, "sites": [["La", "1a", 0, 0, 0], ["La", "2g", 0, 0, 0.2589], ["Mg", "1b", 0, 0, 0.5], ["In", "1c", 0.5, 0.5, 0], ["In", "1d", 0.5, 0.5, 0.5], ["In", "2h", 0.5, 0.5, 0.2437], ["In", "4i", 0, 0.5, 0.1282], ["In", "4i", 0, 0.5, 0.3871]], "relaxed_in": "r²SCAN", "starting_structure": "a calculated one from the Alexandria database"}, "values": {"sites": null}, "ground_state": {"method": "r²SCAN", "program": "dft", "energy_above_hull_meV_per_atom": 14, "magnetic_order": "none"}, "notes_on_the_results": {"notes": ["The gradients are for atoms at rest. Vzz is the tensor's principal value of largest size, in 10²¹ V/m², and η its asymmetry. C_Q is the size of eQVzz/h, for ¹¹⁵In, which has spin 9/2 and Q = +772 mb (Stone, IAEA, INDC(NDS)-0833, 2021). A site's number counts its element's sites in the structure's order. None is given as a value, since a gradient at In didn't settle.", "At In1, Vzz = +12.5 along c and η = 0, so ¹¹⁵In has C_Q = 233 MHz and its highest NQR line at 38.8 MHz.", "The gradient at In2 didn't settle, since its Vzz of about −0.97 changes by 0.31 on a coarser mesh of k-points.", "At In3, Vzz = +11.3 along c and η = 0, so ¹¹⁵In has C_Q = 210 MHz and its highest NQR line at 35.0 MHz.", "At In4, Vzz = +10.0 at right angles to c and η = 0.38, so ¹¹⁵In has C_Q = 187 MHz and its highest NQR line at 30.7 MHz.", "At In5, Vzz = +6.46 at right angles to c and η = 0.60, so ¹¹⁵In has C_Q = 121 MHz and its highest NQR line at 19.5 MHz.", "By Löwdin's projections, In1's p orbital along the axis of Vzz holds 0.50 electrons, and the two across it 0.67 each on average; In3's p orbital along the axis of Vzz holds 0.54 electrons, and the two across it 0.68 each on average; In4's p orbital along the axis of Vzz holds 0.56 electrons, and the two across it 0.69 each on average. These counts move charge from anions to cations, so they compare only between sites with like neighbours, and to about 0.03 electron. In our tests an imbalance of under 0.2 electron followed the gradient poorly.", "Vzz at other sites: La1 +0.26, La2 +1.36, Mg +0.02. Vzz at La1 is unsure, since it changes much with the k-points.", "At another element's site that isn't called unsure, a coarser mesh of k-points may change the gradient by up to a quarter, or by 0.04 × 10²¹ V/m² where it is small."]}, "run_times": {"this_property": ["r²SCAN single point with electric field gradients, 2 runs (16 atoms): 10 s (256 k-points) and 17 s (484 k-points) on 16 vCPUs (AMD EPYC).", "r²SCAN single point (16 atoms, 512 k-points): 29 s on 16 vCPUs (AMD EPYC).", "Together these used 15 vCPU-minutes."]}}